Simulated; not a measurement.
{"formula": "IrPt2Cu", "space_group": "R-3m", "property": "Bader charges", "method": {"name": "r²SCAN, with Bader's analysis of the density", "program": "our DFT code", "known_error": "In our tests on over 100 crystals, our DFT code's and VASP's mean charges of an element differed by 0.01 e in the median, and by about 0.3 e at most, in perchlorates, where our DFT code's match a calculation with all the electrons."}, "notes": ["A Bader charge is not an oxidation state: in a salt it's usually smaller, and in an alloy it also counts how the atoms share the space.", "Our own script averages the atoms' charges, and gives any maximum of the density on a bond between two like atoms of a non-metal or metalloid to those atoms.", "Electrons between the atoms, as in an electride, count as an atom's unless the density has a maximum there.", "The values leave out spin–orbit coupling."], "values": {"mean_charges_e": {"Ir": 0.08, "Pt": -0.2, "Cu": 0.33}, "mean_basin_volumes_Å3": {"Ir": 14.7, "Pt": 15.6, "Cu": 10.9}}, "structure": {"cell": {"a": 2.734, "c": 26.293}, "sites": [["Ir", "3a", 0, 0, 0], ["Pt", "6c", 0, 0, 0.2472], ["Cu", "3b", 0, 0, 0.5]], "relaxed_in": "r²SCAN", "starting_structure": "a calculated one from the Alexandria database"}, "ground_state": {"method": "r²SCAN", "program": "our DFT code", "energy_above_hull_meV_per_atom": 106, "magnetic_order": "none"}, "run_times": {"this_property": ["Our DFT code, r²SCAN single point with Bader charges (4 atoms, 3,456 k-points): 36 s on 4 vCPUs (Intel Xeon)."]}}